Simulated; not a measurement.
{"material": "amorphous SiO₂/largely crystalline HfO₂ with an oxide layer of 50% Sm and 50% Te", "family": "dipole layers between amorphous silica and largely crystalline hafnia", "design": {"dopant": "Sm", "codopant": "Te", "share": 50}, "added_cations_1e14_per_cm2": {"Sm": 3.63, "Te": 3.63}, "method": "Learned potentials made this structure. NEP89 quenched the two films, and PET-MAD relaxed them, and then, with every mass set to 25 u, melted the middle of the stack at 5000 K, held it at 3200 K for 4.5 ps, cooled it to 1400 K in 9 ps and then to 100 K, and relaxed it. r²SCAN in our DFT code at 500 eV (PAW, Γ point, dipole correction) then relaxed it for up to 12 steps, towards 0.12 eV/Å. Atoms tagged 0 stayed where the potentials put them, and those tagged 2 moved as one body. The undoped stacks' and crystalline oxides' values were calculated beforehand in our DFT code, with the same PAW files. A threshold shift is the vacuum step of a blank, which is the same stack with a layer of HfO₂, less this stack's. The learned potential is poor for open 4f shells, so it melted Y in place of Sm, and only the DFT relaxation tells the two apart. There Sm is trivalent, with its 4f electrons held in the core, so their levels are left out of the gap.", "check_against_measurements": "This method missed its check: for six elements, differences between mean shifts were 0.32 V off, where 0.25 was allowed and predicting no change gives 0.44. That supports a large change's direction, and not its size. The other quantities are unchecked. No measured shift was compared for Sm. No measured shift was compared for Te.", "limits": "There is no silicon channel, gate metal or fixed charge, and the layer was put at the interface by hand. The potentials have no explicit long-range electrostatics. PET-MAD's energies favour large dipoles more than r²SCAN's do, so it probably exaggerates differences between layers. The slab's free faces can set its gap. The melt's height is fixed by an assumed volume for each oxide, which the added thickness mostly repeats.", "note": "This is one small glass. Its step scatters from glass to glass by 0.6 to 1.2 V, depending on the layer, so only the mean of many is a prediction. A state's shares are as our DFT code divides it among the atoms, and another division would give other shares.", "caution": "Some of these results are doubtful; see the notes after them.", "zero_of_the_shifts": "The blank only adds HfO₂ to HfO₂, which should shift nothing, yet its vacuum step lies 0.26 ± 0.05 V from that of the stack with no layer, for an unknown cause. So the zero of these shifts is unsure by about that much, and those from the blank were mostly more negative than the measured ones.", "threshold_shift_of_all_cells_V": {"mean": -0.492, "standard_error": 0.078, "cells": 128, "mean_from_the_stack_with_no_layer": -0.228}, "r2SCAN": {"vacuum_step_hafnia_less_silica_eV": -1.048, "slab_gap_eV": 3.848, "highest_filled_state_shares": {"O": 0.9, "Si": 0.0, "Hf": 0.03, "Sm": 0.02, "Te": 0.05}, "lowest_empty_state_shares": {"O": 0.44, "Si": 0.01, "Hf": 0.03, "Sm": 0.02, "Te": 0.5}, "threshold_shift_V": 0.041, "largest_force_left_eV_per_angstrom": 0.221, "dopants": {"Sm": {"effective_coordination_number": 5.78, "oxygen_bond_angstrom": 2.367, "share_of_its_oxygens_on_Si": 0.23, "share_of_its_oxygens_on_Hf": 0.64}, "Te": {"effective_coordination_number": 3.3, "oxygen_bond_angstrom": 1.919, "share_of_its_oxygens_on_Si": 0.08, "share_of_its_oxygens_on_Hf": 0.62}}, "Si_O_Si_bridges": 46, "oxygens_on_one_Si": 4, "O_O_bonds": 0}, "structure_from_the_learned_potentials": {"cell_angstrom": [10.5, 10.5, 30.0], "elements": "O Si O Si O O O O O O Si O Si O O O O Si O Si O O O Si O O Si O O O O Si Si Si O O Si O Si O O O O O O O Si Si Si O Si O Si Si O Si O O O O Si O Si Si O O O O O O Si O O Hf O O Hf Hf Hf Hf O Hf O O Hf O Hf Hf Hf Hf O Hf O O O Hf O O Hf Hf O O O O O O O O O O O Hf Hf O O O O O Hf O Hf Hf O Hf Hf O O O Hf O O O O O O O Hf O O O O O O O O Sm O O O O O O Te O Te Te Sm Sm O O Sm O O Te O O", "tags": "0111001110100100101001000110011000001110001100011101000001111011111110112112122221121222211112211221122221221212112122212112111222211211111212111111111111111111111111", "positions_angstrom": [[3.092, 1.121, 7.751], [9.756, 8.789, 11.576], [5.346, 5.873, 9.981], [6.812, 9.007, 11.292], [2.183, 6.984, 5.959], [3.866, 6.94, 8.0], [1.611, 2.274, 9.695], [9.987, 8.273, 10.032], [2.339, 1.147, 11.978], [9.058, 6.115, 8.669], [3.009, 0.005, 11.068], [5.565, 9.463, 7.592], [1.804, 0.98, 8.716], [0.176, 5.855, 10.669], [3.583, 2.873, 5.937], [0.832, 9.074, 6.598], [8.929, 1.502, 10.371], [8.568, 6.41, 7.158], [2.086, 10.219, 9.747], [7.041, 9.083, 8.154], [3.903, 4.361, 8.234], [8.198, 8.602, 11.994], [1.005, 6.893, 8.271], [4.42, 4.039, 6.719], [9.868, 6.897, 6.269], [5.645, 7.934, 11.692], [5.663, 1.34, 11.161], [9.535, 0.22, 5.59], [8.294, 2.97, 8.219], [0.188, 2.481, 11.986], [4.374, 0.622, 10.47], [8.001, 0.454, 6.123], [0.483, 0.132, 6.325], [3.167, 1.306, 6.146], [6.786, 10.088, 5.385], [8.024, 4.979, 6.536], [2.821, 5.245, 11.779], [6.831, 5.746, 12.298], [7.989, 4.554, 12.429], [7.524, 7.674, 7.4], [7.779, 2.079, 5.944], [0.487, 0.898, 7.771], [7.024, 8.869, 9.712], [9.39, 5.295, 12.828], [7.997, 10.326, 7.652], [5.934, 3.531, 6.926], [3.774, 6.914, 6.356], [7.946, 2.66, 9.819], [1.656, 2.44, 11.314], [3.204, 9.275, 12.126], [7.532, 3.424, 6.868], [4.292, 5.684, 12.433], [3.947, 5.738, 9.107], [5.308, 9.598, 5.995], [4.627, 8.132, 5.644], [0.841, 7.464, 6.747], [4.285, 0.281, 5.578], [6.424, 2.093, 9.923], [6.505, 0.017, 11.694], [10.254, 10.302, 11.777], [9.54, 1.288, 11.88], [4.343, 5.45, 5.892], [10.33, 6.799, 9.412], [5.549, 6.328, 11.52], [8.077, 3.874, 10.947], [1.664, 5.791, 12.752], [2.627, 3.666, 11.695], [2.831, 5.848, 10.271], [8.558, 1.371, 13.11], [1.712, 0.873, 5.513], [0.144, 6.151, 12.278], [5.482, 2.223, 12.459], [3.754, 3.13, 22.609], [8.986, 9.841, 16.773], [5.117, 4.908, 20.535], [8.954, 8.376, 24.563], [1.26, 8.517, 19.251], [10.251, 3.125, 24.191], [2.34, 8.378, 23.09], [5.003, 3.126, 24.193], [6.475, 10.126, 22.801], [3.96, 10.104, 20.495], [7.698, 0.739, 16.261], [9.004, 6.625, 22.605], [9.002, 9.964, 20.475], [8.954, 1.378, 24.563], [10.251, 6.625, 24.191], [10.252, 10.125, 24.192], [7.588, 1.376, 23.087], [1.385, 4.66, 19.436], [2.542, 8.414, 20.994], [4.114, 3.025, 20.443], [2.238, 1.662, 16.892], [9.003, 10.124, 22.606], [3.705, 8.378, 24.566], [6.542, 4.89, 19.043], [2.624, 1.422, 20.866], [3.705, 4.882, 24.567], [2.339, 4.879, 23.091], [3.972, 6.723, 20.373], [5.315, 3.341, 18.477], [0.895, 4.876, 24.613], [3.705, 1.379, 24.566], [8.955, 4.877, 24.564], [1.226, 6.628, 22.802], [0.329, 10.419, 19.806], [9.005, 3.126, 22.605], [6.148, 8.375, 24.611], [10.494, 8.133, 17.694], [6.476, 3.125, 22.802], [0.048, 0.783, 17.368], [5.002, 10.125, 24.192], [4.079, 2.632, 16.959], [7.778, 8.373, 21.005], [6.147, 1.375, 24.614], [8.08, 6.331, 18.737], [1.226, 3.126, 22.804], [1.226, 10.128, 22.803], [7.589, 4.876, 23.088], [7.406, 3.832, 13.754], [2.338, 1.377, 23.092], [8.872, 6.696, 20.534], [10.226, 5.125, 20.398], [7.588, 8.376, 23.088], [1.515, 1.299, 18.868], [10.258, 8.112, 20.491], [5.181, 1.26, 20.263], [3.754, 10.127, 22.608], [5.002, 6.625, 24.191], [6.475, 6.625, 22.801], [3.754, 6.629, 22.607], [7.722, 4.865, 20.926], [2.685, 10.022, 18.879], [0.897, 8.376, 24.615], [7.909, 3.302, 18.817], [8.213, 1.376, 20.86], [9.041, 3.237, 20.451], [2.3, 6.637, 19.14], [2.634, 4.764, 20.985], [0.897, 1.375, 24.615], [5.132, 6.33, 18.432], [6.147, 4.875, 24.613], [4.976, 8.429, 20.239], [4.914, 0.969, 17.354], [8.156, 10.081, 18.673], [9.315, 6.449, 16.806], [0.032, 7.743, 12.542], [4.97, 6.961, 15.404], [8.05, 8.104, 16.216], [0.803, 5.081, 17.52], [3.062, 4.433, 15.811], [5.162, 10.189, 14.204], [0.85, 1.079, 15.547], [2.801, 3.13, 18.853], [6.046, 7.357, 16.906], [1.973, 5.928, 16.212], [6.691, 1.514, 14.206], [6.746, 1.348, 18.346], [5.352, 2.99, 15.451], [6.895, 5.622, 16.564], [5.624, 4.889, 14.594], [0.301, 2.807, 19.574], [2.503, 0.342, 14.67], [3.549, 9.352, 14.068], [0.404, 6.026, 15.195], [10.393, 9.959, 15.244]]}, "structure_after_r2SCAN": {"cell_angstrom": [10.5, 10.5, 30.0], "elements": "O Si O Si O O O O O O Si O Si O O O O Si O Si O O O Si O O Si O O O O Si Si Si O O Si O Si O O O O O O O Si Si Si O Si O Si Si O Si O O O O Si O Si Si O O O O O O Si O O Hf O O Hf Hf Hf Hf O Hf O O Hf O Hf Hf Hf Hf O Hf O O O Hf O O Hf Hf O O O O O O O O O O O Hf Hf O O O O O Hf O Hf Hf O Hf Hf O O O Hf O O O O O O O Hf O O O O O O O O Sm O O O O O O Te O Te Te Sm Sm O O Sm O O Te O O", "tags": "0111001110100100101001000110011000001110001100011101000001111011111110112112122221121222211112211221122221221212112122212112111222211211111212111111111111111111111111", "positions_angstrom": [[3.092, 1.121, 7.751], [9.809, 8.737, 11.562], [5.362, 5.871, 9.925], [6.842, 8.943, 11.299], [2.183, 6.984, 5.959], [3.866, 6.94, 8.0], [1.665, 2.239, 9.736], [9.969, 8.227, 10.017], [2.413, 1.002, 11.98], [9.058, 6.115, 8.669], [3.035, -0.113, 10.981], [5.565, 9.463, 7.592], [1.804, 0.98, 8.716], [0.219, 5.792, 10.616], [3.583, 2.873, 5.937], [0.832, 9.074, 6.598], [9.026, 1.389, 10.297], [8.568, 6.41, 7.158], [2.087, 10.18, 9.673], [7.041, 9.083, 8.154], [3.903, 4.361, 8.234], [8.245, 8.62, 12.002], [1.005, 6.893, 8.271], [4.42, 4.039, 6.719], [9.868, 6.897, 6.269], [5.753, 7.805, 11.724], [5.672, 1.301, 11.154], [9.535, 0.22, 5.59], [8.294, 2.97, 8.219], [0.253, 2.376, 11.996], [4.397, 0.582, 10.443], [8.001, 0.454, 6.123], [0.483, 0.132, 6.325], [3.167, 1.306, 6.146], [6.786, 10.088, 5.385], [8.024, 4.979, 6.536], [2.852, 5.156, 11.722], [6.858, 5.499, 12.162], [8.094, 4.426, 12.398], [7.524, 7.674, 7.4], [7.779, 2.079, 5.944], [0.487, 0.898, 7.771], [7.013, 8.885, 9.716], [9.422, 5.29, 12.753], [7.997, 10.326, 7.652], [5.934, 3.531, 6.926], [3.774, 6.914, 6.356], [8.027, 2.564, 9.8], [1.728, 2.329, 11.361], [3.2, 9.001, 11.805], [7.532, 3.424, 6.868], [4.329, 5.57, 12.323], [3.947, 5.738, 9.107], [5.308, 9.598, 5.995], [4.627, 8.132, 5.644], [0.841, 7.464, 6.747], [4.285, 0.281, 5.578], [6.506, 1.99, 9.939], [6.453, -0.061, 11.757], [10.384, 10.223, 11.72], [9.625, 1.182, 11.815], [4.343, 5.45, 5.892], [10.34, 6.767, 9.399], [5.617, 6.209, 11.484], [8.23, 3.74, 10.924], [1.737, 5.788, 12.674], [2.683, 3.569, 11.761], [2.808, 5.756, 10.228], [8.633, 1.178, 13.027], [1.712, 0.873, 5.513], [0.201, 6.093, 12.22], [5.499, 2.228, 12.44], [3.686, 2.137, 22.174], [8.959, 8.748, 16.389], [5.056, 3.947, 20.154], [8.887, 7.383, 24.129], [1.19, 7.535, 18.772], [10.183, 2.132, 23.757], [2.272, 7.385, 22.656], [4.935, 2.133, 23.759], [6.407, 9.133, 22.367], [3.864, 9.114, 20.064], [7.671, -0.266, 15.95], [8.936, 5.632, 22.171], [8.97, 8.953, 20.055], [8.886, 0.385, 24.129], [10.183, 5.632, 23.757], [10.185, 9.132, 23.758], [7.52, 0.383, 22.653], [1.307, 3.66, 19.029], [2.454, 7.439, 20.546], [4.068, 2.066, 20.052], [2.102, 0.836, 16.486], [8.935, 9.131, 22.172], [3.638, 7.386, 24.132], [6.459, 3.937, 18.62], [2.536, 0.43, 20.436], [3.637, 3.889, 24.133], [2.271, 3.886, 22.657], [3.89, 5.746, 19.953], [5.244, 2.354, 18.168], [0.828, 3.883, 24.179], [3.637, 0.386, 24.132], [8.887, 3.884, 24.13], [1.158, 5.635, 22.368], [0.29, 9.423, 19.39], [8.937, 2.133, 22.171], [6.08, 7.382, 24.177], [10.419, 7.165, 17.19], [6.409, 2.132, 22.368], [0.004, -0.223, 16.978], [4.935, 9.132, 23.758], [4.006, 1.7, 16.628], [7.73, 7.374, 20.583], [6.079, 0.382, 24.18], [8.031, 5.356, 18.318], [1.158, 2.133, 22.37], [1.158, 9.135, 22.369], [7.522, 3.883, 22.654], [7.636, 3.692, 13.744], [2.27, 0.384, 22.657], [8.812, 5.7, 20.102], [10.155, 4.116, 19.999], [7.52, 7.383, 22.654], [1.468, 0.32, 18.463], [10.196, 7.107, 20.004], [5.091, 0.269, 19.919], [3.686, 9.134, 22.173], [4.934, 5.632, 23.757], [6.407, 5.632, 22.366], [3.687, 5.636, 22.173], [7.648, 3.88, 20.497], [2.618, 9.029, 18.413], [0.829, 7.383, 24.181], [7.87, 2.382, 18.36], [8.137, 0.384, 20.379], [8.972, 2.265, 20.007], [2.202, 5.648, 18.711], [2.569, 3.796, 20.561], [0.829, 0.382, 24.181], [4.979, 5.384, 18.086], [6.079, 3.882, 24.179], [4.905, 7.46, 19.848], [4.769, 0.01, 17.001], [8.133, 8.995, 18.267], [9.124, 5.292, 16.225], [0.093, 7.675, 12.487], [4.888, 6.197, 15.115], [7.92, 7.107, 15.773], [0.773, 4.063, 17.106], [3.108, 3.6, 15.436], [4.993, 9.66, 13.966], [0.682, 0.221, 15.19], [2.75, 2.168, 18.468], [5.945, 6.454, 16.627], [1.956, 5.03, 15.922], [6.743, 0.707, 14.114], [6.704, 0.341, 18.022], [5.439, 2.134, 15.29], [6.684, 4.681, 16.317], [5.423, 4.014, 14.175], [0.227, 1.816, 19.142], [2.291, -0.635, 14.413], [3.52, 8.652, 13.695], [0.465, 5.082, 14.827], [10.199, 9.143, 14.801]]}, "notes_on_the_results": {"known_limit": "Where our DFT code holds a lanthanide's 4f shell in the core, it uses pslibrary's PAW files with an added f projector. That projector was set by agreement with VASP, so a repeat in VASP isn't wholly independent. "}, "run_times": ["melt and quench of 2 cells with the learned potential PET-MAD, 64 runs (166 atoms): 2,149 to 7,914 s each on 4 vCPUs (AMD EPYC, Intel Xeon).", "r²SCAN relaxation in our DFT code, 128 runs (166 atoms): 129 to 959 s each on 16 vCPUs (AMD EPYC, Intel Xeon).", "HSE06 single point in our DFT code, 4 runs (166 atoms): 522 to 1,186 s each on 16 vCPUs (AMD EPYC, Intel Xeon)."]}